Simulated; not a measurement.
{"property": "capture of carriers at a defect's level", "host": "α-Al₂O₃", "formula": "Al2O3", "space_group": "R-3c", "defect": "Ir on a site of Al", "symbol": "Ir_Al", "level": "(-1/-2)", "series": ["Capture at the levels of Ir_Al in α-Al₂O₃", "Capture at the (-1/-2) level of Ir_Al in α-Al₂O₃, alone and with a neighbouring defect", "Capture at the (-1/-2) level of defects on a site of Al in α-Al₂O₃", "Capture at the (-1/-2) level of Ir on a cation's site, in several hosts"], "method": "Every value is calculated by DFT, and not measured, in our plane-wave PAW DFT code. Each is under its method's name: the screened hybrid HSE06; DD-r²SCAN, which is r²SCAN with a share of 1/ε∞ = 0.322 of unscreened exact exchange; the middle-range hybrid HISS; or plain r²SCAN, whose gap is too narrow. The cell has 190 sites, on r²SCAN's lattice, with one mean-value k-point and smooth cutoffs centred on 510 eV (HSE06 and HISS) and 570 eV (DD-r²SCAN and r²SCAN). Each charge's start came from a search of many sites, shapes and spins in r²SCAN and HSE06. HSE06 relaxed those starts. To find two states that a downhill path joins, one charge's structure is then given the other charge and relaxed. Each method relaxed both states at those spins, and followed each along the line through the minima, with closed shells kept unpolarised. Lower electronic states were searched for at both minima's structures, and not at the other points. The points take a looser SCF tolerance than the default, which moved a test's energy by under 0.2 meV. Where the carrier leaves its orbital on the defect, the difference of the two curves is extended as a straight line. Levels have Kumagai and Oba's correction (Phys. Rev. B 89, 195205), and count from that method's own band edges. The ions beyond the cell are added, as a second vibration that a point charge displaces, to the relaxation energies, Huang–Rhys factors, light, barriers and cross-sections. Cross-sections follow Alkauskas, Yan and Van de Walle (Phys. Rev. B 90, 075202), on each method's anharmonic curves. All take HSE06's electron–phonon coupling with the bands within 26 meV of the edge, uncorrected for the cell's charge, and a point charge's Sommerfeld factor at HSE06's harmonic mean mass. That analysis is by our own code. There is no spin–orbit coupling, dispersion term, vibrational entropy or narrowing of the gap by vibrations.", "lab_check": {"result": "This kind missed most of the marks that were set before it was compared with measurements. Only its levels passed. The figures are HSE06's, mostly for Si, Ge and GaN, and no gate oxide or silicon nitride was checked.", "levels": "Passed in HSE06 and DD-r²SCAN, and missed in the other two. 55 of 57 were found, and missed by 0.13 eV on average (10% of the gap), and by up to 0.67. DD-r²SCAN's missed by 0.13, HISS's by 0.18 and r²SCAN's by 0.28. Differences within a host missed by 0.14 eV, which is 90% of their mean size, though those over 0.2 eV had the right sign in 93% of pairs. The only three in oxides (Ga₂O₃ and ZnO) were all about 0.4 eV too shallow (34 to 71% of their depth). HSE06's gaps of GaN and AlN are 8% too narrow, and the other hybrids' 5 to 16% too wide. Oxides' gaps may be further off.", "relaxation_energies": "Missed. 20 were too large by 0.17 eV on average (53% of the measured mean), as an offset and not a factor, and the other hybrids' were larger still. In GaN about 0.07 eV of that comes from how the measured ones are defined. Changes within a host were good to 28%, and those over 0.1 eV had the right sign in 96% of pairs. Ten phonon energies were 37% too low, largely as they leave out the ions beyond the cell.", "light": "Missed. All 16 energies were too low, by 0.45 eV on average (17%; DD-r²SCAN's missed by 12% and HISS's by 11%) and by up to 1.3 in ZnO, though changes over 0.2 eV within a host all had the right sign. Ten widths in GaN were within 11% on average, but their order was unreliable.", "cross_sections": "Missed badly. 30 of 44 got a value. The 16 that release under three times their relaxation energy were off by a median factor of 10, and by up to 10⁵. The other 14 were off by a median factor of about 6,000, and by up to 10¹⁰ or more, nearly all too low, as were all 7 at attractive centres.", "barriers": "Missed. The cross-sections' own had a value for only 11, which missed by 0.02 eV on average, or as much as their size. Of the 16 classical barriers on the curves, 8 were under 0.1 eV, and the rest were 0.12 to 2.3 eV. So a high barrier or a small cross-section here doesn't show that the real capture is slow."}, "known_error": "A random sample, of 69 levels of 25 defects, was repeated in HSE06 in a cell about twice as large, at one k-point. In gaps over 2 eV the levels moved by 0.3% of the gap on average, the relaxation energies by 1.5% of their mean and the barriers by 5% of theirs. In narrower gaps those were 1.3%, 7% and 27%, the last mostly in a few cases. Cross-sections typically moved under twofold, but at worst by over 10⁵ (in Ge). By the later, fuller set of those repeats, about one in nine distances between the minima, and one in seven Huang–Rhys factors, moved by 10% or more. Searching 26 crossings in all coordinates changed their barriers by about 20% of their mean, and lowered 5 by over 0.1 eV. In a small cell, VASP's HSE06 repeated 172 sums of the two relaxation energies to 0.3% of their mean in the wider gaps, and to 0.5% in the narrower. In one more it ended in another electronic state, and was 55% higher. A barrier that rests on an extended curve is rough. Searching 47 defects again, with three times the random moves, found a state that was over 0.1 eV lower at 5 of their 154 stable charges (3%), all in oxides.", "definitions": "Q is the mass-weighted distance along the straight line from the higher charge's minimum (x = 0) to the lower's (x = 1). A charge's relaxation energy is its energy at the other's structure above its own minimum. Its phonon energy is from the cell's curvature along Q about that minimum, and its Huang–Rhys factor counts the phonons in its relaxation. A barrier on the curves is the least classical energy at which the two states meet, with the carrier at its band's edge. Tunnelling or a crossing off the line can make a real activation energy far lower, and a repulsive centre's field adds to it. Marcus's is (released − λ)²/4λ, for the mean relaxation energy λ, where the two are within twofold. A capture is inverted if it releases more than the final charge's relaxation energy. Light's energies are vertical ones, between the level and that band's edge. They're given where they lie in the gap and both charges keep the carrier on the defect, and don't show that it glows. A width is at half height, for a Gaussian. It takes one vibration along the line for all those in the cell, and so is narrower than they would give wherever soft and stiff ones both take part. A cross-section is for direct capture by many phonons alone, into one final structure, and is the coefficient over √(3kT/m), with the density-of-states mass. It leaves out capture through excited or hydrogen-like states, other vibrations, Auger capture and light, so a real one can be far larger. The carrier is taken to be in its band, though many oxides trap holes by themselves. A host's atom between the sites, with an empty site beside it, has sometimes just swung aside by about 1 Å, with its bonds whole. A small v is a vacancy.", "notes_with_values_in_HSE06_unless_they_name_another_method": ["Some of these results are doubtful; see the notes after them."], "band_gap_eV": {"HSE06": 8.11, "DD-r²SCAN": 10.15, "HISS": 9.45, "r²SCAN": 7.15}, "level_above_valence_band_eV": {"HSE06": 7.1, "DD-r²SCAN": 8.02, "HISS": 7.82, "r²SCAN": 6.27}, "distance_between_the_minima_u½Å": {"HSE06": 2.95, "DD-r²SCAN": 2.98, "HISS": 3.0, "r²SCAN": 3.02}, "longest_move_of_an_atom_Å": {"HSE06": 0.17, "DD-r²SCAN": 0.17, "HISS": 0.17, "r²SCAN": 0.17}, "part_of_each_relaxation_energy_from_ions_beyond_the_cell_eV": 0.39, "states": [{"charge": -1, "net_spin_μB": 1, "structure_in_HSE06": "One Ir lies on a 6-fold site of Al, with 6 O at 2.04 to 2.27 Å and 1 Al at 2.62 Å.", "relaxation_is_a_rough_one_from_an_extended_curve_in": "HISS", "relaxation_energy_eV": {"HSE06": 1.85, "DD-r²SCAN": 1.95, "HISS": 1.98, "r²SCAN": 1.8}, "phonon_energy_meV": {"HSE06": 41, "DD-r²SCAN": 42, "HISS": 42, "r²SCAN": 40}, "Huang_Rhys_factor": {"HSE06": 39.0, "DD-r²SCAN": 41.0, "HISS": 42.0, "r²SCAN": 39.0}}, {"charge": -2, "net_spin_μB": 2, "structure_in_HSE06": "One Ir lies on a 6-fold site of Al, with 6 O at 2.13 to 2.32 Å and 4 Al at 2.70 to 2.76 Å.", "relaxation_is_a_rough_one_from_an_extended_curve_in": "r²SCAN", "relaxation_energy_eV": {"HSE06": 1.83, "DD-r²SCAN": 1.95, "HISS": 1.95, "r²SCAN": 1.77}, "phonon_energy_meV": {"HSE06": 35, "DD-r²SCAN": 36, "HISS": 36, "r²SCAN": 34}, "Huang_Rhys_factor": {"HSE06": 44.0, "DD-r²SCAN": 46.0, "HISS": 47.0, "r²SCAN": 44.0}}], "electron_capture": {"reaction": "Ir_Al(-1) + e⁻ → Ir_Al(-2)", "centre": "repulsive", "energy_released_eV": {"HSE06": 1.02, "DD-r²SCAN": 2.13, "HISS": 1.63, "r²SCAN": 0.88}, "barrier_on_the_curves_eV": {"DD-r²SCAN": 0.0, "HISS": 0.01}, "Marcus's_barrier_eV": {"HSE06": 0.09, "DD-r²SCAN": 0.0, "HISS": 0.01, "r²SCAN": 0.11}, "emitted_light_eV": {"DD-r²SCAN": 0.18}, "absorbed_light_that_frees_the_carrier_eV": {"HSE06": 2.87, "DD-r²SCAN": 4.07, "r²SCAN": 2.69}, "doubts_on_the_cross_section": "The coupling along the line is very weak, as it is where symmetry forbids it, so other vibrations, or a band just past the edge, may carry the capture.", "direct_multiphonon_cross_section_at_300_K_cm²": {"HSE06": 1.4e-22, "r²SCAN": 9.1e-23}, "in_HSE06": {"coupling_eV_per_u½Å": 0.0008, "coupling_taken_at": "Ir_Al(-1)", "Sommerfeld_factor_at_300_K": 0.011, "coefficient_at_300_K_cm³_per_s": 2.6e-15, "cross_section_cm²": {"150 K": 1.4e-23, "450 K": 4.8e-22}, "its_activation_energy_near_300_K_eV": 0.08}}, "hole_capture": {"reaction": "Ir_Al(-2) + h⁺ → Ir_Al(-1)", "centre": "attractive", "energy_released_eV": {"HSE06": 7.1, "DD-r²SCAN": 8.02, "HISS": 7.82, "r²SCAN": 6.27}, "barrier_rests_on_an_extended_curve_in": "HSE06, DD-r²SCAN, HISS and r²SCAN", "barrier_on_the_curves_eV": {"HSE06": "over 2.5", "DD-r²SCAN": "over 2.5", "HISS": "over 2.5", "r²SCAN": "over 2.5"}, "Marcus's_barrier_eV": {"HSE06": "over 2.5", "DD-r²SCAN": "over 2.5", "HISS": "over 2.5", "r²SCAN": "over 2.5"}, "emitted_light_eV": {"HSE06": 5.24, "DD-r²SCAN": 6.07, "r²SCAN": 4.46}, "its_width_at_0_K_eV": {"DD-r²SCAN": 0.69, "r²SCAN": 0.67}, "absorbed_light_that_frees_the_carrier_eV": {"DD-r²SCAN": 9.97}, "doubts_on_the_cross_section": "In HSE06 the capture releases over three times its relaxation energy, where one vibration gives far too little, and other routes usually take over. The coupling along the line is very weak, as it is where symmetry forbids it, so other vibrations, or a band just past the edge, may carry the capture. An attractive centre often captures much faster through its hydrogen-like states.", "direct_multiphonon_cross_section_at_300_K_cm²": {"HSE06": "under 1e-24", "DD-r²SCAN": "under 1e-24", "HISS": "under 1e-24", "r²SCAN": "under 1e-24"}, "in_HSE06": {"coupling_eV_per_u½Å": 0.0035, "coupling_taken_at": "Ir_Al(-1)", "Sommerfeld_factor_at_300_K": 31.0}}, "agreement_between_methods": {"the_level_lies": {"in the gap's upper half": "HSE06, DD-r²SCAN, HISS and r²SCAN"}, "the_lower_barrier_on_the_curves_is": {"the electron's": "HSE06, DD-r²SCAN, HISS and r²SCAN"}, "the_electron's_capture_is": {"not inverted": "HSE06, HISS and r²SCAN", "inverted": "DD-r²SCAN"}, "the_hole's_capture_is": {"inverted": "HSE06, DD-r²SCAN, HISS and r²SCAN"}, "range_of_λ_among_the_hybrids_as_percent_of_its_mean": 6}, "atoms_in_HSE06": {"orbital_that_takes_the_carrier": "By Löwdin's projections at x = 0.5 and one k-point, which can make like atoms differ, it has 68% on Ir1 (mostly d), 7% on O3 (mostly p), 7% on O4 (mostly p), 7% on O2 (mostly p) and 7% on O1 (mostly p), and 0% on the half of the atoms that is furthest from the defect.", "bonds_and_near_distances_that_change_most_Å_from_-1_to_-2": ["O3–Ir1 2.075 → 2.321", "O4–Ir1 2.077 → 2.321", "O7–Al2 1.981 → 2.085", "O2–Ir1 2.042 → 2.135", "O1–Ir1 2.041 → 2.134", "Al1–O4 2.006 → 1.913"], "columns": "atom | place at x = 0, in Å from the defect's middle | move to x = 1, in Å | moments at x = 0 and 1, in μB | Bader charges likewise", "nearest_atoms": ["Ir1 | 0.00 0.00 0.00 | -0.02 -0.01 0.17 | 0.71 1.52 | 0.97 0.48", "O1 | 0.79 1.63 0.94 | 0.06 0.15 0.01 | 0.01 0.06 | -1.58 -1.64", "O2 | 1.00 -1.51 0.94 | 0.09 -0.14 0.01 | 0.01 0.06 | -1.58 -1.64", "O3 | -0.76 1.35 -1.38 | -0.03 0.06 -0.12 | 0.01 0.07 | -1.58 -1.66", "O4 | -0.80 -1.34 -1.37 | -0.07 -0.04 -0.14 | 0.01 0.07 | -1.58 -1.66", "O5 | -1.98 -0.14 0.96 | -0.02 0.00 -0.01 | 0.10 0.06 | -1.63 -1.64", "O6 | 1.64 -0.08 -1.57 | -0.05 0.03 0.06 | 0.12 0.07 | -1.64 -1.66", "Al1 | 0.03 -0.01 -2.62 | -0.05 0.00 0.08 | 0.00 0.01 | 2.59 2.59", "Al2 | -0.01 2.75 -0.43 | -0.02 -0.06 -0.03 | 0.00 0.01 | 2.59 2.59", "O7 | 0.71 4.05 0.87 | -0.01 0.07 -0.01 | 0.00 0.00 | -1.72 -1.72"]}, "curves_in_HSE06": {"columns": "x | Q in u½Å | the cell's energy in eV above its own minimum, of Ir_Al(-1) | of Ir_Al(-2). Brackets mark a point that the curve leaves out, as one charge's electrons are changing their state there or before it, and a dash one that wasn't obtained.", "points": ["-1.10 | -3.25 | 2.621 | –", "-0.83 | -2.45 | 1.420 | –", "-0.56 | -1.66 | 0.619 | –", "-0.29 | -0.86 | 0.159 | (1.973)", "0.00 | 0.00 | 0.000 | 1.439", "0.25 | 0.74 | 0.105 | 0.791", "0.50 | 1.47 | 0.400 | 0.343", "0.75 | 2.21 | 0.863 | 0.083", "1.00 | 2.95 | (1.460) | 0.000", "1.32 | 3.90 | (2.157) | 0.131", "1.69 | 4.99 | – | 0.588", "2.08 | 6.13 | – | 1.387", "2.50 | 7.37 | – | 2.585"]}, "host_crystal": {"primitive_cell_Å": ["-4.7596 0.0000 0.0000", "2.3798 -4.1219 0.0000", "-2.3798 1.3740 4.3321"], "supercell_matrix": [[-2, -3, -1], [0, 2, -1], [3, 0, -1]], "nearest_image_Å": 12.7, "means_over_directions_in_r²SCAN": {"optical_permittivity": 3.1, "static_permittivity": 10.1, "mean_longitudinal_optical_phonon_meV": 108}, "masses_of_one_band_and_valley_in_HSE06": {"electron": {"density_of_states": 0.38, "harmonic_mean": 0.38}, "hole": {"density_of_states": 2.1, "harmonic_mean": 0.9}}}, "notes_on_the_results": {"notes_with_values_in_HSE06_unless_they_name_another_method": ["Ir_Al(-2) is never the lowest charge (a negative U), by at least 0.26 eV: -1 and -4 are equal at 6.84 eV from the valence band's edge.", "In the search for starts Ir_Al(-2) had another spin within 0.1 eV, so its spin is undecided.", "In HSE06 the carrier changes its orbital on the defect between the minima. The curves keep to one orbital, so barriers beyond that change are less sure."]}, "run_times": ["HSE06 relaxation and search for lower electronic states in our DFT code, 3 runs (190 atoms): 20 to 42 s each on one H100.", "HSE06 in our DFT code: both charges' relaxations, the points of both curves, and the searches for lower electronic states (190 atoms): 194 s on one H100.", "HSE06 relaxation of the perfect supercell, and band edges in the primitive cell, in our DFT code (190 atoms): 22 s on one H200.", "HSE06 electron–phonon couplings with the band edges in our DFT code (190 atoms): 78 s on one H100.", "DD-r²SCAN in our DFT code: both charges' relaxations, the points of both curves, and the searches for lower electronic states (190 atoms): 433 s on one H100.", "DD-r²SCAN relaxation of the perfect supercell, and band edges in the primitive cell, in our DFT code (190 atoms): 15 s on one H100.", "HISS in our DFT code: both charges' relaxations, the points of both curves, and the searches for lower electronic states (190 atoms): 236 s on one H100.", "HISS relaxation of the perfect supercell, and band edges in the primitive cell, in our DFT code (190 atoms): 28 s on one H200.", "r²SCAN in our DFT code: both charges' relaxations, the points of both curves, and the searches for lower electronic states (190 atoms): 955 s on 32 vCPUs (AMD EPYC 9755).", "r²SCAN relaxation of the perfect supercell, and band edges in the primitive cell, in our DFT code (190 atoms): 20 s on 32 vCPUs (Intel Xeon)."]}